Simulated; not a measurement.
{"formula": "FeRh2Pt8", "space_group": "C2/m", "property": "band gap", "method": {"name": "HSE06, without phonons or spin–orbit coupling", "program": "dft", "known_error": "In our tests HSE06 closed several narrow gaps, of up to 0.3 eV, and an optical one of 0.75 eV. A zero can also be false where the real crystal has a lower symmetry."}, "notes": ["The remaining notes are on the crystal's structure and ground state.", "r²SCAN puts the magnetic metals Cr, Fe and Co too low in energy beside many of their compounds, so one that has been made can seem unstable, most of all where that element is among its competing phases.", "The magnetic orders were compared without spin–orbit coupling, which is strong on Rh, and can change which is lowest.", "r²SCAN can give a metal moments that are too large, or that the real one lacks, and can choose the wrong order."], "structure": {"cell": {"a": 14.056, "b": 3.898, "c": 6.175, "beta": 105.4}, "sites": [["Fe", "2a", 0, 0, 0], ["Rh", "4i", 0.2763, 0, 0.3697], ["Pt", "4i", 0.0921, 0, 0.4435], ["Pt", "4i", 0.1809, 0, 0.9136], ["Pt", "4i", 0.3654, 0, 0.8197], ["Pt", "4i", 0.4544, 0, 0.27]], "relaxed_in": "r²SCAN", "starting_structure": "a calculated one from the Alexandria database"}, "values": {"band_gap_eV": 0.0}, "ground_state": {"method": "r²SCAN", "program": "dft", "energy_above_hull_meV_per_atom": 15, "band_gap_eV": 0.0, "band_gap_with_spin_orbit_eV": 0.0, "magnetic_order": "ferromagnetic"}, "notes_on_the_results": {"notes": ["Neither spin has a gap at the Fermi level in HSE06."]}, "run_times": {"this_property": ["HSE06 single point with band energies (11 atoms, 135 k-points, bands at 16 k-points, spin-polarised): 2.8 min on 16 vCPUs (AMD EPYC).", "HSE06 single point (11 atoms, 135 k-points, spin-polarised): 88 s on 16 vCPUs (AMD EPYC).", "Together these used 68 vCPU-minutes."]}}